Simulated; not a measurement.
{"formula": "La6MgZn3", "space_group": "P2_1/m", "property": "orbital make-up of the electronic states", "method": {"name": "r²SCAN, with Löwdin's projections of the states", "program": "our DFT code", "known_error": "In our tests on 61 crystals, our DFT code and VASP agreed within 0.05 eV on a centre and 1 point on a share nine times in ten, but another choice of orbitals often changes a share by 10 to 60% of itself, and typically moves a centre by 0.1 eV, or by 0.3 for an early metal's d and 0.7 for a metal's p."}, "notes": ["Our DFT code projects the states on free atoms' orbitals, made orthogonal by Löwdin's method, and our own script averages over energy, so counts and shares are approximate.", "A shell's centre is the mean energy of the middle 80% of its filled states, over all its element's atoms, and its marks are the means around their 10% and 90% points. Its count includes its share of the bonds, so a formally empty shell has one too.", "In our tests against measurement (in arXiv:1505.05245 and arXiv:2007.11150), r²SCAN put the d states of Zn and Cd 1.6 to 3.2 eV too high.", "Energies are from the Fermi level, and states are counted down to −12 eV, or −17 for La 5d and Zn 3d. A shell may have gaps between its marks, so its centre is a mean and needn't be a level. Weight in a distant band can pull a mark far out, and the centre too.", "Densities of states are of both spins, and are converged to about 5%, except beside narrow peaks and in dips. Those at the Fermi level are averaged over about 0.1 eV, so beside a steep edge they take in its tail.", "The rest of the states lies in shells that aren't named, such as most elements' outer s, or in no orbital, as between the atoms. Most metals' empty p shells aren't projected on, so their neighbours' counts and shares take in part of that weight.", "The d shell of La is wide enough to take in part of the neighbours' states, so its weight in the filled states and at the Fermi level can be too high.", "The f shell of La is empty in the free atom, so its count is mixed in from other states, and its weight in the filled states and at the Fermi level depends much on the projection."], "structure": {"cell": {"a": 9.646, "b": 5.331, "c": 11.805, "beta": 107.1}, "sites": [["La", "2e", 0.0317, 0.25, 0.4093], ["La", "2e", 0.2141, 0.25, 0.991], ["La", "2e", 0.3832, 0.25, 0.3497], ["La", "2e", 0.3995, 0.25, 0.6166], ["La", "2e", 0.6844, 0.25, 0.2135], ["La", "2e", 0.8602, 0.25, 0.8196], ["Mg", "2e", 0.5402, 0.25, 0.9132], ["Zn", "2e", 0.125, 0.25, 0.714], ["Zn", "2e", 0.7295, 0.25, 0.5261], ["Zn", "2e", 0.9598, 0.25, 0.1225]], "relaxed_in": "r²SCAN", "starting_structure": "a calculated one from the Alexandria database"}, "values": {"filled_shells": {"La 5d": {"electrons_per_atom": 2.6, "centre_eV": -1.22, "lower_mark_eV": -3.8, "upper_mark_eV": -0.2}, "La 4f": {"electrons_per_atom": 0.1, "centre_eV": -0.74, "lower_mark_eV": -2.9, "upper_mark_eV": -0.1}, "Zn 3d": {"electrons_per_atom": 9.9, "centre_eV": -7.04, "lower_mark_eV": -7.2, "upper_mark_eV": -6.8}}, "states_at_the_fermi_level_per_eV_per_atom": 0.94, "mean_states_per_eV_per_atom_in_ranges_from_the_fermi_level": {"−1.5 to 0 eV": 0.99, "−0.3 to 0 eV": 1.0, "0 to 0.3 eV": 0.84, "0 to 1.5 eV": 1.19}, "shares_at_the_fermi_level_percent": {"La 5d": 75, "La 4f": 8, "Zn 3d": 1, "the rest": 17}, "states_at_the_fermi_level_per_eV_per_atom_of_its_element": {"La 5d": 1.16, "La 4f": 0.12, "Zn 3d": 0.016}}, "ground_state": {"method": "r²SCAN", "program": "our DFT code", "energy_above_hull_meV_per_atom": 33, "magnetic_order": "none"}, "notes_on_the_results": {"notes": ["Within 1.5 eV of the Fermi level the density of states, per eV and atom and averaged over about 0.1 eV, is highest (1.97) at the upper end of that range. Within 1.5 eV of the Fermi level it is lowest (0.78) at +0.30 eV."]}, "run_times": {"this_property": ["Our DFT code, r²SCAN single point with density of states (20 atoms, 112 k-points, 546-point k-mesh for the density of states): 2.3 min on 16 vCPUs (AMD EPYC)."]}}